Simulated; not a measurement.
{"formula": "Rb2BePo2", "space_group": "Ibam", "property": "refractive index and optical absorption", "method": {"name": "r²SCAN+rVV10 by independent particles, moved to HSE06's gap, without excitons, local fields, phonons or spin–orbit coupling", "program": "dft", "known_error": "In our tests on 54 crystals with direct gaps over 1.2 eV, it missed the refractive index measured below the gap by 3% on average, while Abbe numbers were about a quarter too high, and absorption near the edge was often only half the measured."}, "notes": ["If p, d or f levels of Po form a band edge, spin–orbit coupling mixes them, which can shrink the spread between polarisations.", "The onsets share the error of HSE06's gap. We have no test against measurement on compounds of Po or At, and in our tests on 56 of Tl, Pb or Bi, HSE06 without spin–orbit coupling missed the measured gap by 0.5 eV on average, and was usually too wide.", "The remaining notes are on the crystal's structure and ground state.", "Nearly all the compounds of Po from which the hull is built are copies of like elements' compounds, so a missing competing phase is likelier than usual.", "Without spin–orbit coupling, the gap in r²SCAN+rVV10 of a compound of Pb, Bi or Po can be far wider than the real one, as it is in PbTe and Bi₂Te₃.", "With spin–orbit coupling a gap in r²SCAN+rVV10 is usually too narrow, so it needn't be nearer the real one than the gap without."], "caution": "Some of these results are doubtful; see the notes after them.", "structure": {"cell": {"a": 7.546, "b": 14.586, "c": 6.908}, "sites": [["Rb", "8j", 0.1759, 0.3578, 0], ["Be", "4a", 0, 0, 0.25], ["Po", "8j", 0.1745, 0.0993, 0]], "relaxed_in": "r²SCAN+rVV10", "starting_structure": "a guess, made by putting other elements into another crystal's structure, with its cell estimated from like compounds, by learned potentials and a fit to DFT's volumes"}, "values": {"refractive_index_at_long_wavelengths": 2.31, "electronic_permittivity": 5.32, "refractive_index_at_589_nm": 2.53, "refractive_index_at_589_nm_by_polarisation": {"along a": 2.47, "along b": 2.51, "along c": 2.62}, "birefringence_at_long_wavelengths": 0.126, "birefringence_at_589_nm": 0.148, "abbe_number": null, "onset_of_direct_absorption_at_1_per_μm_eV": 2.45, "onset_above_band_gap_eV": 0.15, "onset_of_direct_absorption_at_10_per_μm_eV": 3.18, "direct_absorption_at_589_nm_per_μm": 0, "efficiency_of_an_ideal_solar_cell_0.5_μm_thick_by_direct_absorption_percent": 12.5}, "ground_state": {"method": "r²SCAN+rVV10", "program": "dft", "energy_above_hull_meV_per_atom": 0, "magnetic_order": "none"}, "notes_on_the_results": {"notes": ["Every transition is moved up by 0.26 eV, which makes the least direct gap 2.39 eV, as in HSE06. The band gap in HSE06 is 2.30 eV, and without phonons nothing is absorbed between the two.", "The transition across r²SCAN+rVV10's least direct gap, at Γ, is allowed: its Kane energy 2|p|²/m is 3.11 eV, as a mean over polarisations (9.3 along a, 0.00 along b and 0.00 along c). Another strong transition lies only 0.07 eV higher, and isn't counted.", "Some polarisation reaches 1 per μm at 2.41 eV, and at 2.52 eV all of them do, a spread of 0.10 eV. By axis, it is first reached at 2.41 eV along a, 2.45 eV along b and 2.52 eV along c.", "Up to 9 eV, the mean ε₂, smoothed by 0.1 eV, has a peak of 10 at 4.7 eV.", "The mean index rises by 0.2699 from 656 to 486 nm, for an Abbe number of 5.7, which doesn't count, since the crystal absorbs at or near those wavelengths.", "Sunlight (AM1.5G) offers 8.9 mA/cm² above the band gap of 2.30 eV, of which a film 500 nm thick on a mirror, with no reflection at its front, absorbs 6.8 by direct transitions. With only the radiative loss of a perfect absorber with that gap, a film's efficiency would be 12.5%.", "Spin–orbit coupling, which is left out, narrows the least direct gap by 0.70 eV, and may move the onsets by as much. The absorption at 589 nm could then be much stronger. A solar cell's efficiency could be far from this one."]}, "run_times": {"this_property": ["HSE06 single point with band energies (10 atoms, 32 k-points, bands at 6 k-points): 22 s on 16 vCPUs (AMD EPYC).", "r²SCAN+rVV10 single point with independent-particle optics, 2 runs (10 atoms, 48 k-points): 50 s (1 k-point for the optics, 22 empty bands) and 9.7 min (65 empty bands, k·p interpolation between the k-points) on 4 vCPUs (Intel Xeon).", "Together these used 48 vCPU-minutes."]}}